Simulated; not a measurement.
{"formula": "Mg5Rh6Bi", "space_group": "Cmmm", "property": "plasma frequency and Fermi velocity", "method": {"name": "r²SCAN", "program": "The DFT code and BoltzTraP2 26.3.1", "known_error": "In our tests on 28 metals, its plasma frequencies missed the measured ones by 13% in the median and were mostly too high, most of all in the magnets Fe and FeSn, at 1.7 and 2.6 times the measured."}, "notes": ["BoltzTraP2 interpolated the bands from 192 irreducible k-points. The sums over the Fermi surface are at 300 K, without spin–orbit coupling. The plasma frequency is Drude's, unscreened. All electrons are taken to have one mean free path λ, which isn't calculated. Correlations that make electrons heavier are left out."], "structure": {"cell": {"a": 4.433, "b": 13.274, "c": 6.249}, "sites": [["Mg", "2a", 0, 0, 0], ["Mg", "4i", 0, 0.3335, 0], ["Mg", "4j", 0, 0.3277, 0.5], ["Rh", "4l", 0, 0.5, 0.2475], ["Rh", "8n", 0, 0.1666, 0.247], ["Bi", "2d", 0, 0, 0.5]], "relaxed_in": "r²SCAN", "starting_structure": "a calculated one from the Alexandria database"}, "values": {"plasma_frequency_eV": 4.99, "rms_fermi_velocity_1e5_m_per_s": 6.54, "resistivity_times_mean_free_path_1e-16_ohm_m2": 13.7, "lowest_plasma_frequency_eV": 4.95, "highest_plasma_frequency_eV": 5.01, "resistivity_times_mean_free_path_along_best_axis_1e-16_ohm_m2": 13.3, "resistivity_times_mean_free_path_along_worst_axis_1e-16_ohm_m2": 14.2}, "ground_state": {"method": "r²SCAN", "program": "dft", "energy_above_hull_meV_per_atom": 0, "magnetic_order": "none"}, "notes_on_the_results": {"notes": ["The plasma frequency is 5.01 eV along b, 5.00 along a and 4.95 along c, with a root mean square of 4.99. On their own k-mesh, these sums have 0.34 states per eV and atom at the Fermi level.", "The resistivity times λ is 13.3 × 10⁻¹⁶ Ω m² along a, 13.6 along c and 14.2 along b, with a harmonic mean of 13.7."]}, "run_times": {"this_property": ["r²SCAN single point with band energies, 3 runs (12 atoms, 270 k-points): from 9 s (bands at 83 k-points) to 19 s (bands at 320 k-points) on 16 vCPUs (AMD EPYC), summing to 44 s.", "BoltzTraP2, band interpolation and Boltzmann transport, 2 runs (12 atoms): 8 s (5 bands, 83 irreducible k-points) and 10 s (6 bands, 192 irreducible k-points) on 4 vCPUs (AMD EPYC).", "Together these used 13 vCPU-minutes."]}}